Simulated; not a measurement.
{"series": "Knocking atoms off β-Si₃N₄(0001) with 6.0 NH₂ and 6.0 NH per nm², along the normal", "what_changes": "the kicked atoms", "about": "These values are gathered from the members' own records, and the series may have further members that aren't given here. A pair of members is compared in the methods that have both. The methods disagree on it if two put it in opposite orders, each by more than any stated margin, and it's otherwise too close to tell if one is within that margin. Signs are counted likewise. A percentage is null where the mean size is within the margin. Agreement between methods doesn't show that they're right.", "quantities": [{"quantity": "the least kick that takes it off, in eV", "methods_and_checks": ["Molecular dynamics in r²SCAN in VASP, on few k-points, with each threshold found to within 3%. Where surfaces are compared, each has one site, chosen for its few bonds to the host, and beside a foreign atom if any is. It needn't be the easiest site. A group's atoms all get the same velocity, and the threshold for a recoil of just one of them could be quite different. A sample was searched again in other functionals. Three thresholds in r²SCAN were checked against electron-beam damage. A threshold's largest part is the energy to free an atom, which was checked by 24 elements' cohesive energies, without zero-point or spin–orbit terms. In r²SCAN those are a mean of 0.36 eV (6%) off, and the differences between elements 0.51 eV (25%), of which 94% have the right sign. The three thresholds meet the marks that were set beforehand, and those differences miss theirs, of 20%. Neither check has a surface of this sort, so it's unchecked."], "members": [{"member": "H from atom 135, with 1 bond to N", "r²SCAN": 5.12}, {"member": "N from atom 93, with 3 bonds to Si", "note": "NH leaves.", "r²SCAN": 12.8}, {"member": "NH from atom 96, with 2 bonds to Si", "r²SCAN": 11.0}, {"member": "NH₂ from atom 132, with 1 bond to Si", "r²SCAN": 5.43}, {"member": "Si(NH₂) from atom 84, with 3 bonds to N", "note": "After a weaker kick it comes back while moving fast sideways, and might then bounce off.", "r²SCAN": 21.5}]}, {"quantity": "the frozen removal energy, in eV", "methods_and_checks": ["In VASP, on few k-points. The energy to take the kicked atoms far away with every atom frozen, theirs and the slab's, as single points on the r²SCAN structure. The slab and the free atoms are each neutral, and each the lowest that a few starting spins led to. The other methods start from r²SCAN's electronic states, and only rVV10 has long-range dispersion. Nothing relaxes, so it's more than a desorption energy. It can't be measured."], "members": [{"member": "H from atom 135, with 1 bond to N", "r²SCAN": 4.9, "r²SCAN+rVV10": 4.92, "PBEsol": 5.15, "RPBE": 4.76, "HSE06": 4.97}, {"member": "N from atom 93, with 3 bonds to Si", "r²SCAN": 11.58, "r²SCAN+rVV10": 11.67, "PBEsol": 11.77, "RPBE": 10.81, "HSE06": 11.62}, {"member": "NH from atom 96, with 2 bonds to Si", "r²SCAN": 7.41, "r²SCAN+rVV10": 7.54, "PBEsol": 7.71, "RPBE": 6.64, "HSE06": 7.38}, {"member": "NH₂ from atom 132, with 1 bond to Si", "r²SCAN": 4.78, "r²SCAN+rVV10": 4.91, "PBEsol": 5.15, "RPBE": 4.37, "HSE06": 4.82}, {"member": "Si(NH₂) from atom 84, with 3 bonds to N", "r²SCAN": 12.71, "r²SCAN+rVV10": 13.03, "PBEsol": 12.95, "RPBE": 11.32, "HSE06": 12.89}], "agreement": {"margin": 0.1, "all methods": {"on_each_member's_sign": {"agree": 5, "disagree": 0}, "on_each_pair's_order": {"agree": 9, "disagree": 0, "too_close_to_tell": 1}}, "r²SCAN+rVV10 against r²SCAN": {"on_each_member's_sign": {"agree": 5, "disagree": 0}, "on_each_pair's_order": {"agree": 9, "disagree": 0, "too_close_to_tell": 1}, "mean_difference": 0.138, "mean_absolute_difference_as_percent_of_the_mean_size": 1.7, "mean_absolute_difference_in_changes_between_members_as_percent_of_their_mean_size": 2.8}, "PBEsol against r²SCAN": {"on_each_member's_sign": {"agree": 5, "disagree": 0}, "on_each_pair's_order": {"agree": 9, "disagree": 0, "too_close_to_tell": 1}, "mean_difference": 0.27, "mean_absolute_difference_as_percent_of_the_mean_size": 3.3, "mean_absolute_difference_in_changes_between_members_as_percent_of_their_mean_size": 1.9}, "RPBE against r²SCAN": {"on_each_member's_sign": {"agree": 5, "disagree": 0}, "on_each_pair's_order": {"agree": 10, "disagree": 0}, "mean_difference": -0.696, "mean_absolute_difference_as_percent_of_the_mean_size": 8.4, "mean_absolute_difference_in_changes_between_members_as_percent_of_their_mean_size": 12.7}, "HSE06 against r²SCAN": {"on_each_member's_sign": {"agree": 5, "disagree": 0}, "on_each_pair's_order": {"agree": 10, "disagree": 0}, "mean_difference": 0.06, "mean_absolute_difference_as_percent_of_the_mean_size": 0.9, "mean_absolute_difference_in_changes_between_members_as_percent_of_their_mean_size": 2.0}}}]}